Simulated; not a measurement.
{"formula": "Tl2AuAsBr6", "space_group": "P1", "property": "effective masses", "method": {"name": "r²SCAN+rVV10 without spin–orbit coupling or phonons, as the bare bands' conductivity masses, averaged over each edge's carriers at 300 K", "program": "The DFT code and BoltzTraP2 26.3.1", "known_error": "Without spin–orbit coupling, masses in compounds of Tl, Pb, Bi, Po or At can be far off, and in our tests on two lead chalcogenides were about four times the measured ones or more."}, "notes": ["A carrier's mass is the harmonic mean over directions.", "The distance to the next band is the least at one k-point, among the states within 0.1 eV of the edge.", "Spin–orbit coupling on its heavy atoms can change the masses markedly.", "Coordinates of k are in the reciprocal axes of the conventional cell.", "The remaining notes are on the crystal's structure and ground state.", "In our tests on compounds of Rh, Ir, Pd, Pt or Au with oxygen or a halogen, the gap in r²SCAN+rVV10 was typically 30 to 50% narrower than HSE06's, which may itself be too wide.", "With spin–orbit coupling a gap in r²SCAN+rVV10 is usually too narrow, so it needn't be nearer the real one than the gap without."], "caution": "The crystal's structure or ground state is in some doubt; see the notes after the results.", "structure": {"cell": {"a": 7.538, "b": 7.316, "c": 7.655, "alpha": 114.01, "beta": 119.98, "gamma": 95.56}, "sites": [["Tl", "1a", 0, 0, 0], ["Tl", "1a", 0.4664, 0.4278, 0.8792], ["Au", "1a", 0.9708, 0.7006, 0.1935], ["As", "1a", 0.7135, 0.2216, 0.4083], ["Br", "1a", 0.0362, 0.4681, 0.9178], ["Br", "1a", 0.4605, 0.0323, 0.4746], ["Br", "1a", 0.4803, -0.0345, 0.9721], ["Br", "1a", 0.5462, 0.4933, 0.4049], ["Br", "1a", 0.9554, 0.949, 0.5068], ["Br", "1a", 1.044, 0.4104, 0.4132]], "relaxed_in": "r²SCAN+rVV10", "starting_structure": "a calculated one from the Alexandria database"}, "values": {"electron_mass_mₑ": 0.48, "electron_masses_by_direction_mₑ": {"at 13° from [10−1]": 0.29, "at 2° from [101]": 0.63, "at 13° from the normal to the ac plane": 0.81}, "electron_density_of_states_mass_mₑ": 0.51, "effective_density_of_conduction_states_at_300_K_per_cm3": 9.2e+18, "conduction_bottom_at": "zone-boundary point k = (0.5, 0.5, −0.5)", "distance_to_the_next_conduction_band_eV": 1.0, "hole_mass_mₑ": 0.99, "hole_masses_by_direction_mₑ": {"at 9° from [110]": 0.46, "at 11° from [101]": 1.7, "at 14° from [011]": 3.9}, "hole_density_of_states_mass_mₑ": 2.0, "effective_density_of_valence_states_at_300_K_per_cm3": 7.1e+19, "valence_top_at": "near k = (−0.41, 0.39, 0.42)", "distance_to_the_next_valence_band_eV": 0.56}, "ground_state": {"method": "r²SCAN+rVV10", "program": "dft", "energy_above_hull_meV_per_atom": 34, "magnetic_order": "none"}, "notes_on_the_results": {"notes": ["The valence band comes within 0.02 eV of its top at the zone-boundary point k = (0.5, 0.5, −0.5) too.", "The remaining notes are on the crystal's structure and ground state.", "The crystal's relaxation moved far from the starting structure.", "The crystal's strongest bonds, judged by their lengths, formed layers before its relaxation, and now form a three-dimensional network."]}, "run_times": {"this_property": ["r²SCAN+rVV10 single point with band energies, 5 runs (10 atoms, 36 k-points): from 9 s (bands at 276 k-points) to 31 s (bands at 320 k-points) on 16 vCPUs, summing to 97 s.", "r²SCAN+rVV10 single point with band energies (10 atoms, 36 k-points, bands at 1 k-point): 11 s on 4 vCPUs (Intel Xeon).", "BoltzTraP2, band interpolation and Boltzmann transport (10 atoms, 3 bands, 613 irreducible k-points): 7 s on 4 vCPUs (Intel Xeon).", "Together these used 27 vCPU-minutes."]}}